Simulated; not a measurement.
{"formula": "Rb3Cu2Cl7", "space_group": "Ccce", "property": "phonon spectrum", "method": {"name": "harmonic phonons by finite displacements in r²SCAN+rVV10", "program": "The DFT code for the forces and phonopy 4.13 for the interpolation, with our own scripts for the force constants and sums", "known_error": "In our tests of r²SCAN on magnetic insulators, mostly with a U, the highest optical frequency at Γ, without any longitudinal shift, was typically 1% from the measured one and at worst 35% (17 crystals), and the entropy, which lacks the spins' part, up to 22% too low (4)."}, "notes": ["The force constants are from frozen waves at 6 distinct wavevectors, on a superlattice that is at least 14 Å across.", "The LO–TO splitting is from Born charges and ε∞ found by perturbation theory with PBEsol+U, on the crystal as relaxed in PBEsol+U, with a U of 7 eV on Cu, so the longitudinal modes and the highest frequency are less sure than the rest.", "The optical frequencies at Γ are without the shift of the longitudinal modes.", "The sums over the modes are given whether or not the crystal survives to each temperature, and leave out anharmonicity, thermal expansion and the spins' part.", "An instability between the calculated wavevectors could be missed, as could a weak one to a uniform strain.", "The Debye temperature is that of a Debye spectrum with the same mean frequency, and can lie far from the usual one, which rests on the sound waves.", "The dispersion's lines are in the reciprocal axes of the conventional cell, and run from Γ up to the wave that doubles the primitive cell. A point with * is interpolated, which is least sure for the lowest branches, and can make a real mode imaginary. At ζ = 0 the longitudinal modes have their shift for that direction.", "Wavevectors q are in the reciprocal axes of the conventional cell. After ≡ comes the shortest equivalent one.", "The remaining notes are on the crystal's structure and ground state.", "Without a U, the gap in r²SCAN+rVV10 of a compound with moments on an open d shell can be several times too narrow.", "r²SCAN+rVV10 can choose the wrong magnetic order, or give one to a crystal that really has none."], "values": {"has_imaginary_modes": false, "highest_frequency_cm-1": 323, "optical_frequencies_at_gamma_cm-1": [38, 38, 49, 50, 58, 60, 62, 63, 65, 66, 71, 71, 72, 73, 75, 76, 76, 76, 78, 78, 79, 85, 88, 90, 91, 95, 95, 95, 100, 101, 101, 103, 104, 105, 106, 111, 116, 135, 135, 139, 139, 150, 161, 161, 162, 162, 165, 167, 167, 167, 169, 169, 176, 177, 177, 177, 185, 200, 219, 221, 239, 251, 253, 281, 296, 315, 315, 316, 316], "highest_longitudinal_frequency_at_gamma_cm-1": 323, "frequencies_at_zone_boundary_cm-1": {"q = (1, 0, 0) ≡ (0, 1, 0)": [12, 12, 34, 35, 46, 49, 50, 58, 61, 61, 63, 63, 65, 66, 71, 72, 73, 73, 76, 76, 76, 76, 77, 78, 78, 89, 90, 91, 95, 95, 95, 96, 101, 101, 103, 103, 105, 106, 116, 128, 135, 135, 139, 139, 150, 161, 161, 162, 162, 165, 167, 167, 167, 169, 169, 175, 177, 177, 177, 188, 200, 219, 236, 239, 260, 261, 281, 296, 315, 315, 316, 316], "q = (0, 0, 1/2)": [40, 40, 44, 44, 53, 53, 56, 56, 59, 59, 64, 64, 68, 68, 70, 70, 73, 73, 75, 75, 76, 76, 83, 83, 85, 85, 86, 86, 90, 90, 102, 102, 103, 103, 103, 103, 117, 117, 119, 119, 124, 124, 146, 146, 151, 151, 157, 157, 159, 159, 162, 162, 169, 169, 173, 173, 177, 177, 188, 188, 225, 225, 240, 240, 258, 258, 266, 266, 319, 319, 320, 320], "q = (1/2, 1/2, 0)": [42, 42, 46, 46, 51, 51, 54, 54, 60, 60, 62, 62, 70, 70, 71, 71, 73, 73, 75, 75, 76, 76, 82, 82, 85, 85, 86, 86, 91, 91, 98, 98, 102, 102, 104, 104, 117, 117, 120, 120, 124, 124, 146, 146, 151, 151, 157, 157, 159, 159, 163, 163, 169, 169, 173, 173, 177, 177, 190, 190, 223, 223, 243, 243, 257, 257, 266, 266, 319, 319, 320, 320], "q = (1, 0, 1/2) ≡ (0, 1, 1/2)": [45, 45, 48, 48, 49, 49, 51, 51, 61, 61, 62, 62, 70, 70, 71, 71, 74, 74, 75, 75, 79, 79, 81, 81, 85, 85, 86, 86, 93, 93, 94, 94, 101, 101, 106, 106, 117, 117, 120, 120, 125, 125, 146, 146, 150, 150, 157, 157, 158, 158, 163, 163, 169, 169, 174, 174, 176, 176, 191, 191, 221, 221, 247, 247, 256, 256, 266, 266, 319, 319, 320, 320], "q = (1/2, 1/2, 1/2)": [51, 51, 55, 55, 55, 55, 58, 58, 60, 60, 62, 62, 65, 65, 65, 65, 71, 71, 72, 72, 77, 77, 84, 84, 86, 86, 86, 86, 98, 98, 101, 101, 105, 105, 107, 107, 117, 117, 132, 132, 133, 133, 143, 143, 149, 149, 153, 153, 157, 157, 163, 163, 171, 171, 172, 172, 178, 178, 181, 181, 217, 217, 242, 242, 260, 260, 271, 271, 316, 316, 316, 316]}, "dispersion_cm-1": {"(ζ, 0, 0)": {"ζ = 0": [0, 0, 0, 38, 38, 49, 50, 58, 60, 62, 63, 65, 66, 71, 72, 72, 73, 76, 76, 76, 78, 78, 79, 82, 85, 88, 90, 91, 95, 95, 95, 100, 101, 101, 103, 104, 106, 110, 111, 116, 135, 139, 139, 148, 150, 161, 161, 162, 162, 165, 167, 167, 169, 169, 171, 176, 177, 177, 177, 185, 200, 219, 221, 239, 251, 253, 281, 296, 315, 315, 316, 323], "ζ = 1/2*": [40, 43, 46, 48, 49, 50, 53, 55, 60, 61, 61, 64, 68, 70, 70, 70, 73, 74, 75, 75, 76, 79, 80, 83, 85, 85, 86, 86, 90, 93, 93, 102, 103, 103, 103, 105, 117, 117, 119, 120, 123, 125, 146, 146, 150, 151, 157, 157, 158, 159, 162, 164, 169, 169, 173, 174, 177, 177, 188, 191, 221, 225, 240, 246, 256, 258, 266, 266, 319, 319, 320, 320], "ζ = 1": [12, 12, 34, 35, 46, 49, 50, 58, 61, 61, 63, 63, 65, 66, 71, 72, 73, 73, 76, 76, 76, 76, 77, 78, 78, 89, 90, 91, 95, 95, 95, 96, 101, 101, 103, 103, 105, 106, 116, 128, 135, 135, 139, 139, 150, 161, 161, 162, 162, 165, 167, 167, 167, 169, 169, 175, 177, 177, 177, 188, 200, 219, 236, 239, 260, 261, 281, 296, 315, 315, 316, 316]}, "(0, ζ, 0)": {"ζ = 0": [0, 0, 0, 38, 38, 49, 50, 58, 60, 62, 63, 65, 66, 71, 71, 72, 73, 75, 76, 76, 76, 78, 78, 79, 85, 88, 90, 91, 95, 95, 95, 101, 101, 103, 104, 105, 106, 107, 111, 116, 135, 135, 139, 139, 150, 161, 161, 162, 162, 165, 167, 167, 167, 169, 169, 176, 177, 177, 177, 188, 200, 219, 239, 240, 253, 261, 281, 296, 315, 315, 316, 316], "ζ = 1/2*": [8, 8, 27, 36, 36, 49, 49, 59, 59, 63, 63, 65, 65, 72, 72, 72, 74, 74, 74, 75, 77, 77, 77, 78, 78, 90, 91, 93, 95, 95, 95, 95, 101, 101, 103, 103, 105, 105, 116, 123, 135, 135, 139, 139, 150, 161, 161, 162, 162, 165, 167, 167, 167, 169, 169, 176, 177, 177, 177, 188, 200, 219, 237, 239, 256, 261, 281, 296, 315, 315, 316, 316], "ζ = 1": [12, 12, 34, 35, 46, 49, 50, 58, 61, 61, 63, 63, 65, 66, 71, 72, 73, 73, 76, 76, 76, 76, 77, 78, 78, 89, 90, 91, 95, 95, 95, 96, 101, 101, 103, 103, 105, 106, 116, 128, 135, 135, 139, 139, 150, 161, 161, 162, 162, 165, 167, 167, 167, 169, 169, 175, 177, 177, 177, 188, 200, 219, 236, 239, 260, 261, 281, 296, 315, 315, 316, 316]}, "(0, 0, ζ)": {"ζ = 0": [0, 0, 0, 38, 38, 49, 50, 58, 60, 62, 63, 65, 66, 71, 71, 73, 75, 75, 76, 76, 76, 78, 79, 84, 85, 88, 90, 91, 95, 95, 95, 100, 101, 101, 103, 104, 105, 110, 111, 116, 135, 139, 139, 149, 150, 161, 161, 162, 162, 165, 167, 167, 169, 169, 171, 176, 177, 177, 177, 185, 200, 219, 221, 239, 251, 253, 281, 296, 315, 315, 316, 323], "ζ = 1/4*": [18, 24, 38, 44, 47, 51, 53, 56, 57, 59, 62, 62, 66, 67, 72, 72, 73, 75, 76, 76, 79, 80, 80, 80, 86, 86, 88, 90, 92, 96, 98, 99, 101, 103, 103, 104, 107, 111, 114, 117, 130, 135, 138, 148, 153, 157, 158, 158, 160, 164, 164, 165, 169, 169, 170, 175, 177, 178, 182, 190, 214, 222, 230, 240, 251, 252, 274, 287, 317, 317, 318, 322], "ζ = 1/2": [40, 40, 44, 44, 53, 53, 56, 56, 59, 59, 64, 64, 68, 68, 70, 70, 73, 73, 75, 75, 76, 76, 83, 83, 85, 85, 86, 86, 90, 90, 102, 102, 103, 103, 103, 103, 117, 117, 119, 119, 124, 124, 146, 146, 151, 151, 157, 157, 159, 159, 162, 162, 169, 169, 173, 173, 177, 177, 188, 188, 225, 225, 240, 240, 258, 258, 266, 266, 319, 319, 320, 320]}}, "density_of_states": {"bin_width_cm-1": 20, "percent_of_modes": [0, 2, 10, 19, 12, 11, 5, 9, 12, 3, 2, 2, 4, 2, 1, 5, 1]}, "mean_frequency_cm-1": 133, "mean_frequency_by_element_cm-1": {"Rb": 72, "Cu": 151, "Cl": 154}, "debye_temperature_of_the_mean_frequency_K": 256, "widest_gap_cm-1": 19, "branch_groups": [{"branches": 60, "range_cm-1": [0, 194], "kinetic_energy_percent": {"Cl": 55, "Rb": 30, "Cu": 15}}, {"branches": 8, "range_cm-1": [200, 296], "kinetic_energy_percent": {"Cl": 82, "Cu": 18}}, {"branches": 4, "range_cm-1": [315, 323], "kinetic_energy_percent": {"Cl": 57, "Cu": 43}}], "zero_point_energy_meV_per_atom": 24.8, "vibrational_free_energy_meV_per_atom": {"50 K": 24, "100 K": 18, "200 K": -8, "298 K": -44, "600 K": -200, "1000 K": -467}, "vibrational_entropy_J_per_K_mol_atoms": {"50 K": 6.5, "100 K": 16.7, "200 K": 31.1, "298 K": 40.4, "600 K": 57.5, "1000 K": 70.1}, "isochoric_heat_capacity_J_per_K_mol_atoms": {"50 K": 10.9, "100 K": 18.3, "200 K": 22.7, "298 K": 23.9, "600 K": 24.7, "1000 K": 24.8}, "isochoric_specific_heat_at_298_K_J_per_g_K": 0.454, "mean_on_site_force_constant_N_per_m": {"Rb": 29, "Cu": 114, "Cl": 60}, "rms_displacement_along_one_axis_at_298_K_Å": {"Rb": 0.153, "Cu": 0.125, "Cl": 0.146}, "rms_displacement_along_one_axis_at_0_K_Å": {"Rb": 0.055, "Cu": 0.05, "Cl": 0.063}, "rms_displacement_by_axis_at_298_K_Å": {"Rb": {"a": 0.162, "b": 0.135, "c": 0.162}, "Cu": {"a": 0.131, "b": 0.113, "c": 0.131}, "Cl": {"a": 0.15, "b": 0.139, "c": 0.15}}}, "structure": {"origin_choice": 2, "cell": {"a": 7.052, "b": 24.9, "c": 7.052}, "sites": [["Rb", "4a", 0, 0.25, 0.25], ["Rb", "8f", 0, 0.0703, 0.25], ["Cu", "8f", 0, 0.6543, 0.25], ["Cl", "4b", 0, 0.25, 0.75], ["Cl", "8f", 0, 0.5603, 0.25], ["Cl", "16i", 0.2255, 0.1572, 0.5245]], "relaxed_in": "r²SCAN+rVV10", "starting_structure": "a measured one from the Crystallography Open Database"}, "ground_state": {"method": "r²SCAN+rVV10", "program": "dft", "energy_above_hull_meV_per_atom": 0, "magnetic_order": "antiferromagnetic"}, "notes_on_the_results": {"notes": ["The zone's boundary is listed only where a wave doubles the cell. The softest mode there has 40% of its kinetic energy on Cl, 40% on Rb and 20% on Cu.", "The forces are those of its calculated antiferromagnetic order at 0 K."]}, "run_times": {"this_property": ["r²SCAN+rVV10 single point, 90 runs (spin-polarised): from 68 s (24 atoms, 96 k-points) to 4.8 min (48 atoms, 48 k-points) on 16 vCPUs, summing to 3.7 h.", "PBEsol+U single point, 4 runs (24 atoms, spin-polarised): from 24 s (15 k-points, light settings) to 38 s (24 k-points) on 4 vCPUs (AMD EPYC), summing to 2.0 min.", "PBEsol+U single point, 2 runs (24 atoms, spin-polarised): 24 s (64 k-points) and 32 s (96 k-points) on 16 vCPUs (AMD EPYC).", "PBEsol+U search for the lowest filling of the orbitals, 2 runs (24 atoms, 6 k-points, spin-polarised, light settings): 27 to 48 s each on 4 vCPUs (AMD EPYC).", "PBEsol+U relaxation (24 atoms, 32 k-points, spin-polarised, 6 steps): 32 s on 16 vCPUs (AMD EPYC).", "PBEsol+U single point with band energies, 3 runs (24 atoms, 64 k-points, spin-polarised): from 27 s (bands at 6 k-points) to 75 s (bands at 62 k-points) on 16 vCPUs (AMD EPYC), summing to 2.3 min.", "PBEsol+U DFPT permittivity and Born charges with their ground state (24 atoms, 64 k-points, 256-point k-mesh for the field's response in a reduced basis, spin-polarised): 13 min on 32 vCPUs (AMD EPYC).", "phonopy, phonon spectrum and thermal properties from given force constants (24 atoms): 4 s on 4 vCPUs (AMD EPYC).", "phonopy, phonon density of states from given force constants (24 atoms): 2 s on 4 vCPUs (AMD EPYC).", "phonopy, phonon dispersion from given force constants (24 atoms): 2 s on 4 vCPUs (AMD EPYC).", "Together these used 66 vCPU-hours."]}}